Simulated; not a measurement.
{"formula": "TaNiRhCu", "space_group": "I-4m2", "property": "orbital make-up of the electronic states", "method": {"name": "r²SCAN, with Löwdin's projections of the states", "program": "our DFT code", "known_error": "In our tests on 61 crystals, our DFT code and VASP agreed within 0.05 eV on a centre and 1 point on a share nine times in ten, but another choice of orbitals often changes a share by 10 to 60% of itself, and typically moves a centre by 0.1 eV, or by 0.3 for an early metal's d and 0.7 for a metal's p."}, "notes": ["Our DFT code projects the states on free atoms' orbitals, made orthogonal by Löwdin's method, and our own script averages over energy, so counts and shares are approximate.", "A shell's centre is the mean energy of the middle 80% of its filled states, over all its element's atoms, and its marks are the means around their 10% and 90% points. Its count includes its share of the bonds, so a formally empty shell has one too.", "Energies are from the Fermi level, and states are counted down to −12 eV, or −17 for Ta 5d. A shell may have gaps between its marks, so its centre is a mean and needn't be a level. Weight in a distant band can pull a mark far out, and the centre too.", "Densities of states are of both spins, and are converged to about 5%, except beside narrow peaks and in dips. Those at the Fermi level are averaged over about 0.1 eV, so beside a steep edge they take in its tail.", "The rest of the states lies in shells that aren't named, such as most elements' outer s, or in no orbital, as between the atoms. Most metals' empty p shells aren't projected on, so their neighbours' counts and shares take in part of that weight.", "These states are calculated without spin–orbit coupling, which would split Ta 5d."], "values": {"filled_shells": {"Ta 5d": {"electrons_per_atom": 4.0, "centre_eV": -3.14, "lower_mark_eV": -5.4, "upper_mark_eV": -0.7}, "Ni 3d": {"electrons_per_atom": 8.8, "centre_eV": -2.02, "lower_mark_eV": -3.9, "upper_mark_eV": -1.0}, "Rh 4d": {"electrons_per_atom": 8.3, "centre_eV": -3.12, "lower_mark_eV": -5.1, "upper_mark_eV": -1.1}, "Cu 3d": {"electrons_per_atom": 9.7, "centre_eV": -3.28, "lower_mark_eV": -4.6, "upper_mark_eV": -1.7}}, "states_at_the_fermi_level_per_eV_per_atom": 0.44, "mean_states_per_eV_per_atom_in_ranges_from_the_fermi_level": {"−1.5 to 0 eV": 1.1, "−0.3 to 0 eV": 0.5, "0 to 0.3 eV": 0.38, "0 to 1.5 eV": 0.52}, "shares_at_the_fermi_level_percent": {"Ta 5d": 34, "Ni 3d": 20, "Rh 4d": 19, "Cu 3d": 7, "the rest": 20}, "states_at_the_fermi_level_per_eV_per_atom_of_its_element": {"Ta 5d": 0.59, "Ni 3d": 0.36, "Rh 4d": 0.33, "Cu 3d": 0.13}}, "structure": {"cell": {"a": 3.812, "c": 7.296}, "sites": [["Ta", "2a", 0, 0, 0], ["Ni", "2c", 0, 0.5, 0.25], ["Rh", "2d", 0, 0.5, 0.75], ["Cu", "2b", 0, 0, 0.5]], "relaxed_in": "r²SCAN", "starting_structure": "a calculated one from the Alexandria database"}, "ground_state": {"method": "r²SCAN", "program": "our DFT code", "energy_above_hull_meV_per_atom": 4, "magnetic_order": "none"}, "notes_on_the_results": {"notes": ["Within 1.5 eV of the Fermi level the density of states, per eV and atom and averaged over about 0.1 eV, is highest (2.23) at −1.35 eV. Within 1.5 eV of the Fermi level it is lowest (0.21) at +0.65 eV."]}, "run_times": {"this_property": ["Our DFT code, r²SCAN single point with density of states (4 atoms, 11×11×11 k-mesh, 19×19×19 k-mesh for the density of states): 56 s on 4 vCPUs (AMD EPYC)."]}}